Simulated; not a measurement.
{"formula": "BaMg13", "space_group": "Fm-3c", "property": "electric field gradients and quadrupole couplings", "method": {"name": "r²SCAN", "program": "dft", "known_error": "In our tests on 74 crystals, 83 quadrupole couplings of various elements lay typically 10% from the measured ones, and within 25% four times in five, though small ones can be far off."}, "notes": ["The gradients are for atoms at rest. Vzz is the tensor's principal value of largest size. A coupling is the size of eQVzz/h, for the isotope's tabulated quadrupole moment Q (Stone, IAEA, INDC(NDS)-0833, 2021). A site's number counts its element's sites in the structure's order."], "structure": {"cell": {"a": 14.287}, "sites": [["Ba", "8a", 0.25, 0.25, 0.25], ["Mg", "8b", 0, 0, 0], ["Mg", "96i", 0, 0.1172, 0.1789]], "relaxed_in": "r²SCAN", "starting_structure": "a guess, made by putting other elements into another crystal's structure, and relaxing or resizing it with learned potentials"}, "values": {"sites": {"Ba": {"Vzz_1e21_V_per_m2": 0.0}, "Mg1": {"Vzz_1e21_V_per_m2": 0.0}, "Mg2": {"Vzz_1e21_V_per_m2": -0.5, "asymmetry": 0.3, "Vzz_axis": "at 34° to its shortest bond (to Mg)", "isotope": "25Mg", "quadrupole_coupling_size_MHz": 2.42, "highest_NQR_line_MHz": 0.715}}}, "ground_state": {"method": "r²SCAN", "program": "dft", "energy_above_hull_meV_per_atom": 0, "magnetic_order": "none"}, "run_times": {"this_property": ["r²SCAN single point with electric field gradients (28 atoms, 5×5×5 k-mesh): 6 s on 16 vCPUs (AMD EPYC).", "r²SCAN single point with electric field gradients (28 atoms, 4×4×4 k-mesh): 16 s on 4 vCPUs (AMD EPYC).", "Together these used 2.7 vCPU-minutes."]}}